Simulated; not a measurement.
{"formula": "YbMgH4", "space_group": "Cmc2_1", "property": "spin–orbit splittings at the band edges", "method": {"name": "r²SCAN with spin–orbit coupling", "program": "dft", "known_error": "In our tests on 11 semiconductors with no atom heavier than tellurium, r²SCAN's split-off energies were typically 5% under the measured ones (in Carrier and Wei, arXiv:cond-mat/0403409), while its gaps are usually too narrow, and its spin splittings have had only one test against measurement (Sakano et al., arXiv:1205.3005)."}, "notes": ["The bands, and so the gap, were made self-consistent with spin–orbit coupling, with no atom moved.", "The remaining notes are on the crystal's structure and ground state.", "r²SCAN binds trivalent Yb too weakly, by about 0.6 eV for each Yb atom beyond its usual error, and divalent YbCl₂ by 0.4, in our tests against measurement.", "r²SCAN puts ytterbium's filled 4f states too high, so the real gap may be much wider than r²SCAN's.", "With spin–orbit coupling a gap in r²SCAN is usually too narrow, so it needn't be nearer the real one than the gap without."], "structure": {"cell": {"a": 3.661, "b": 13.079, "c": 5.325}, "sites": [["Yb", "4a", 0, 0.1638, 0], ["Mg", "4a", 0, 0.4176, 0.0596], ["H", "4a", 0, 0.0787, 0.6259], ["H", "4a", 0, 0.2944, 0.2677], ["H", "4a", 0, 0.3265, 0.7772], ["H", "4a", 0, 0.4482, 0.4356]], "relaxed_in": "r²SCAN", "starting_structure": "a calculated one from the Alexandria database"}, "values": {"r²SCAN_gap_without_the_coupling_eV": 0.3, "r²SCAN_gap_with_the_coupling_eV": 0.0}, "ground_state": {"method": "r²SCAN", "program": "dft", "energy_above_hull_meV_per_atom": 38, "magnetic_order": "none"}, "notes_on_the_results": {"notes": ["With the coupling any gap is under 0.05 eV in this functional, so there are no band edges to tell of.", "The remaining notes are on the crystal's structure and ground state.", "Spin–orbit coupling takes the ground state's density of states at the Fermi level from 0.00 to 0.29 per eV per atom."]}, "run_times": {"this_property": ["r²SCAN+SOC single point with band energies (12 atoms, 144 k-points, with a search for the band edges over many further k-points): 26 s on 16 vCPUs (Intel Xeon)."]}}